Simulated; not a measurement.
{"formula": "Y6Si2Te3S", "space_group": "C2/m", "property": "relaxed structure and formation energy", "method": {"name": "r²SCAN+rVV10", "program": "dft"}, "notes": ["A learned potential took the relaxation's first steps, and DFT finished it. No distortion of lower symmetry was looked for, except any that an order of spins or orbitals brings, so the crystal may be unstable against one.", "The values with spin–orbit coupling rest on a further run, with no atom moved. All the others leave it out.", "The hull is built from a list of measured and predicted phases of these elements, in the same method. Most of those were relaxed by a learned potential and then loosely by DFT, which in a few left the potential's cell as it was.", "In our tests the cohesive energies of 22 transition metals missed by 0.4 eV per atom on average, and a compound carries its elements' errors in proportion.", "The states at the Fermi level are averaged over about 0.1 eV.", "A label such as Y1 counts that element's sites, in the structure's order.", "Our list of phases has no other structure of this formula, so none was compared."], "values": {"formation_energy_eV_per_atom": -1.554, "energy_above_hull_meV_per_atom": 19, "cohesive_energy_eV_per_atom": 5.41, "band_gap_eV": 0.0, "states_at_fermi_level_per_eV_per_atom": 0.33, "unenhanced_sommerfeld_coefficient_mJ_per_K2_per_mol_of_atoms": 0.78, "density_g_per_cm3": 5.27, "volume_Å3_per_atom": 26.37, "magnetic_order": "none", "formation_energy_with_spin_orbit_eV_per_atom": -1.549, "band_gap_with_spin_orbit_eV": 0.0, "states_at_fermi_level_with_spin_orbit_per_eV_per_atom": 0.33, "dimensions_of_bonding": 3, "is_polar": false, "nearest_neighbours_Å": {"Y–Si": 2.79, "Y–S": 2.85, "Y–Te": 3.11}, "neighbours": {"Y1": "2 Si at 2.83 Å, 1 S at 2.87 Å and 3 Te (2 at 3.11 and 1 at 3.13 Å)", "Y2": "3 Si (2 at 2.86 and 1 at 2.87 Å) and 3 Te (1 at 3.11 and 2 at 3.13 Å)", "Y3": "1 Si at 2.79 Å, 2 S at 2.85 Å and 3 Te at 3.12 Å", "Si": "6 Y at 2.79 to 2.87 Å [octahedron, angles 86 to 95°]", "Te1 and Te2": "6 Y at 3.11 to 3.13 Å [TeY₆ octahedron, angles 83 to 97°]", "S": "6 Y (4 at 2.85 and 2 at 2.87 Å) [SY₆ octahedron, angles 85 to 95°]"}, "shortest_distances_of_other_pairs_Å": {"Y–Y": 3.88}, "lowest_mixture_of_other_formulas": [{"formula": "Y3SiTe2", "space_group": "Fddd", "share_of_atoms": 0.75, "formation_energy_eV_per_atom": -1.46, "structure_is_by_analogy": true}, {"formula": "Y3SiS2", "space_group": "Immm", "share_of_atoms": 0.25, "formation_energy_eV_per_atom": -1.909, "structure_is_from": "the Materials Project"}], "energy_above_that_mixture_meV_per_atom": 19}, "structure": {"cell": {"a": 18.492, "b": 4.166, "c": 8.509, "beta": 105.14}, "sites": [["Y", "4i", 0.1609, 0, 0.6031], ["Y", "4i", 0.1734, 0, 0.0652], ["Y", "4i", 0.4903, 0, 0.2663], ["Si", "4i", 0.3343, 0, 0.1697], ["Te", "2a", 0, 0, 0], ["Te", "4i", 0.3355, 0, 0.6658], ["S", "2c", 0, 0, 0.5]], "relaxed_in": "r²SCAN+rVV10", "before_relaxation": {"source": "a calculated one from the Alexandria database", "space_group": "C2/m", "cell": {"a": 18.594, "b": 4.179, "c": 8.558, "beta": 105.35}, "sites": [["Y", "4i", 0.1605, 0, 0.6032], ["Y", "4i", 0.1734, 0, 0.064], ["Y", "4i", 0.4901, 0, 0.2675], ["Si", "4i", 0.334, 0, 0.1698], ["Te", "2a", 0, 0, 0], ["Te", "4i", 0.3354, 0, 0.6664], ["S", "2c", 0, 0, 0.5]]}}, "notes_on_the_results": {"notes": ["Through its 3 Te and 1 S, Y1 shares edges with 5 Y, and corners with 10 Y (Y–S/Te–Y 83 to 180°). Through its 3 Te, Y2 shares edges with 3 Y, and corners with 9 Y (Y–Te–Y 83 to 180°). Through its 3 Te and 2 S, Y3 shares edges with 8 Y, and corners with 9 Y (Y–S/Te–Y 83 to 180°). That count leaves out Si.", "The formation energy is relative to hcp Y (ferromagnetic in r²SCAN+rVV10, unlike the real metal; the moments lower that metal by about 40 meV per Y atom), diamond Si, trigonal Te and orthorhombic S₈.", "No lower state came from starting with parallel spins."], "on_the_method": {"known_error": "On compounds with a large volume per atom in our tests, it missed measured formation enthalpies by 0.06 eV per atom and volumes by 1.7% on average. Its competing phases and elements may have used any of our builds. Put on one zero, their energies agreed within 0.13 meV per atom in nine of ten, but about one magnetic run in fifty ended in another state."}}, "run_times": {"relaxation_and_ground_state": ["The learned potential PET-MAD, first guess at the structure, which DFT may not use (12 atoms): 10 s on 4 vCPUs (Intel Xeon).", "r²SCAN+rVV10 single point (12 atoms, 36 k-points, spin-polarised): 21 s on 4 vCPUs (AMD EPYC).", "r²SCAN+rVV10 single point, 4 runs (12 atoms): from 6 s (108 k-points, light settings) to 13 s (288 k-points) on 16 vCPUs (AMD EPYC), summing to 41 s.", "r²SCAN+rVV10 relaxation (12 atoms, 135 k-points, 5 steps): 17 s on 16 vCPUs (AMD EPYC).", "r²SCAN+rVV10 single point with band energies (12 atoms, 160 k-points, bands at 225 k-points): 19 s on 16 vCPUs (AMD EPYC).", "r²SCAN+rVV10 single point with density of states (12 atoms, 80 k-points, 640-point k-mesh for the density of states): 16 s on 16 vCPUs (AMD EPYC).", "r²SCAN+rVV10+SOC single point with density of states (12 atoms, 80 k-points, 640-point k-mesh for the density of states): 52 s on 16 vCPUs (AMD EPYC).", "Together these used 41 vCPU-minutes."]}}